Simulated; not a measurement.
{"material": "amorphous Ga₀.₉Nb₀.₁O₁.₆ on Si", "family": "amorphous insulators on silicon, germanium and other cubic channels", "design": {"channel": "Si", "host": "Ga", "guest": "Nb", "share": 0.1, "nitrogen": 0}, "what": "one periodic stack of amorphous Ga₀.₉Nb₀.₁O₁.₆ and Si(001), with two interfaces", "formula": "Ga45Nb5O96Si88", "method": "A stack is periodic, with two abrupt interfaces on Si(001), and has no native oxide, interlayer, hydrogen or fixed charge. The insulator has just enough extra anions to take the electrons of the faces' cut bonds. The insulator was melted and quenched between the faces by the learned potential PET-MAD, with every mass set to 25 u, under restraints that keep the channel whole, its back bonds free of anions, the anions apart and the film unpolarised. Then r²SCAN relaxed it for up to about eight steps at one k-point, with the channel's inner planes held, and lined up the two sides by the potentials at their atoms. The insulator's edges are medians over 6 cells of the glass alone, which PET-MAD quenched and r²SCAN relaxed. They are from PBE0 with 1/ε∞ of exact exchange, in one snapshot of PET-MAD's zero-point and 300 K vibrations. The channel's edges are HSE06's at r²SCAN's lattice, with the valence edge raised as spin–orbit coupling raises r²SCAN's. The code is our DFT code, but for the channel's lattice and spin–orbit shift and the glass's ε∞, which are VASP's.", "check_against_measurements": {"summary": "This method failed its check, against internal photoemission from one group on 12 channels and photoemission from seven groups on silicon. Between channels, a change in the insulator's conduction edge over the channel's valence edge was 0.68 eV off (root mean square), where 0.5 was allowed and predicting no change gives 0.70. A change of insulator was 0.69 eV off for electrons, against 0.64, and 0.87 for holes, against 0.92. Without silica, both were about twice as far off as predicting no change. Against internal photoemission, the conduction edges of insulators other than silica lay 0.5 eV too low on silicon, on average, and 0.5 eV too high on germanium. Barriers for holes were 0.7 eV too high on average, and Al₂O₃'s and HfO₂'s on silicon 0.9 to 2.3 eV too high. Nine of the alloy channels weren't compared, SiGe among them. The channel's gap, which the barrier for electrons subtracts, is unchecked, as are the density, the permittivity and the bonds.", "properties": {}}, "caveats": ["The potential feels no long-range field, and it sets where the ions near the interface end up, and so the interface's dipole. Melting eight pairs again in r²SCAN moved their mean barriers by up to 0.7 eV, and the standard errors leave that out.", "A stack has a gap if r²SCAN gives it over 0.3 eV at its one k-point. The others are averaged in, and the mean is unsound if they are the majority.", "By our own rule, a cell is partly crystallised if its cations' strongest Bragg peak is over half a perfect crystal's. Glassy ones have 0.15 to 0.4 of it, and some lie between.", "The hybrid's gaps of these glasses can miss those of real films by about 2 eV either way. Silica's is 9.9 eV against a measured 8.9 (Afanas'ev and Stesmans, 2000)."], "this_stack": {"electron_barrier_ev": -0.286, "hole_barrier_ev": 4.302, "r2scan_gap_at_one_k_point_ev": 0.599}, "mean_of_all_stacks": {"electron_barrier_ev": null, "hole_barrier_ev": null, "percent_with_a_gap": 10.0}, "partly_crystallised": false, "strongest_bragg_peak_of_the_cations": 0.214, "mean_atom_of_the_channel_faces": {"bonds_to_insulator_anions": 2.062, "bonds_to_insulator_cations": 0.0, "bonds_along_the_face": 0.0, "share_with_under_four_bonds": 0.0}, "largest_force_left_ev_angstrom": 0.429, "quench_ps": 15.3, "structure_from_learned_potential": {"lattice_angstrom": [[10.88, 0.0, 0.0], [0.0, 10.88, 0.0], [0.0, 0.0, 33.008]], "sites_fractional": [["Si", 0.9442, 0.9492, 0.4157], ["Si", 0.2746, 0.2424, 0.4202], ["Si", 0.9983, 0.4643, 0.408], ["Si", 0.2649, 0.7799, 0.4168], ["Si", 0.4879, 0.9701, 0.4167], ["Si", 0.7849, 0.269, 0.4133], ["Si", 0.5565, 0.5385, 0.415], ["Si", 0.788, 0.703, 0.4239], ["Si", 0.1411, 0.3517, 0.3725], ["Si", 0.3842, 0.1163, 0.3734], ["Si", 0.1159, 0.8738, 0.3749], ["Si", 0.3755, 0.621, 0.3796], ["Si", 0.6366, 0.378, 0.3732], ["Si", 0.8758, 0.116, 0.3732], ["Si", 0.6035, 0.8892, 0.3648], ["Si", 0.8896, 0.6099, 0.3695], ["Si", 0.0021, 0.2422, 0.3308], ["Si", 0.2466, 0.9998, 0.3321], ["Si", 0.0029, 0.7488, 0.3301], ["Si", 0.2529, 0.4973, 0.3333], ["Si", 0.5031, 0.2515, 0.3322], ["Si", 0.749, 0.0022, 0.3294], ["Si", 0.4913, 0.7423, 0.3307], ["Si", 0.7521, 0.4999, 0.3289], ["Si", 0.125, 0.125, 0.2884], ["Si", 0.375, 0.375, 0.2884], ["Si", 0.125, 0.625, 0.2884], ["Si", 0.375, 0.875, 0.2884], ["Si", 0.625, 0.125, 0.2884], ["Si", 0.875, 0.375, 0.2884], ["Si", 0.625, 0.625, 0.2884], ["Si", 0.875, 0.875, 0.2884], ["Si", 0.0, 0.0, 0.2472], ["Si", 0.25, 0.25, 0.2472], ["Si", 0.0, 0.5, 0.2472], ["Si", 0.25, 0.75, 0.2472], ["Si", 0.5, 0.0, 0.2472], ["Si", 0.75, 0.25, 0.2472], ["Si", 0.5, 0.5, 0.2472], ["Si", 0.75, 0.75, 0.2472], ["Si", 0.125, 0.375, 0.206], ["Si", 0.375, 0.125, 0.206], ["Si", 0.125, 0.875, 0.206], ["Si", 0.375, 0.625, 0.206], ["Si", 0.625, 0.375, 0.206], ["Si", 0.875, 0.125, 0.206], ["Si", 0.625, 0.875, 0.206], ["Si", 0.875, 0.625, 0.206], ["Si", 0.0, 0.25, 0.1648], ["Si", 0.25, 0.0, 0.1648], ["Si", 0.0, 0.75, 0.1648], ["Si", 0.25, 0.5, 0.1648], ["Si", 0.5, 0.25, 0.1648], ["Si", 0.75, 0.0, 0.1648], ["Si", 0.5, 0.75, 0.1648], ["Si", 0.75, 0.5, 0.1648], ["Si", 0.125, 0.125, 0.1236], ["Si", 0.375, 0.375, 0.1236], ["Si", 0.125, 0.625, 0.1236], ["Si", 0.375, 0.875, 0.1236], ["Si", 0.625, 0.125, 0.1236], ["Si", 0.875, 0.375, 0.1236], ["Si", 0.625, 0.625, 0.1236], ["Si", 0.875, 0.875, 0.1236], ["Si", 0.0018, 0.9965, 0.0815], ["Si", 0.2504, 0.2522, 0.0824], ["Si", 0.9997, 0.4962, 0.083], ["Si", 0.2553, 0.7474, 0.0824], ["Si", 0.4994, 0.9993, 0.0826], ["Si", 0.7569, 0.2464, 0.0813], ["Si", 0.5019, 0.496, 0.0813], ["Si", 0.7496, 0.7529, 0.0828], ["Si", 0.12, 0.3701, 0.0408], ["Si", 0.3804, 0.1305, 0.0423], ["Si", 0.1374, 0.8772, 0.0414], ["Si", 0.3728, 0.6179, 0.0398], ["Si", 0.6361, 0.3753, 0.0407], ["Si", 0.8768, 0.1162, 0.0382], ["Si", 0.6224, 0.8746, 0.041], ["Si", 0.8785, 0.6269, 0.044], ["Si", 0.0262, 0.2187, 0.9982], ["Si", 0.2463, 0.0218, 0.9998], ["Si", 0.0244, 0.732, 0.0052], ["Si", 0.2206, 0.5151, 0.9997], ["Si", 0.527, 0.2329, 0.0014], ["Si", 0.725, 0.0143, 0.9973], ["Si", 0.5185, 0.7268, 0.001], ["Si", 0.7383, 0.5274, 0.0008], ["O", 0.5745, 0.22, 0.8756], ["Ga", 0.6364, 0.447, 0.6211], ["Ga", 0.0748, 0.2891, 0.7877], ["Ga", 0.727, 0.5348, 0.4961], ["O", 0.2147, 0.2447, 0.8081], ["O", 0.7174, 0.2998, 0.6231], ["O", 0.4808, 0.7703, 0.956], ["Ga", 0.255, 0.0166, 0.5789], ["Ga", 0.1598, 0.1143, 0.5049], ["O", 0.04, 0.2258, 0.7381], ["O", 0.9859, 0.3096, 0.5934], ["O", 0.4091, 0.9221, 0.7624], ["O", 0.7414, 0.2123, 0.4559], ["O", 0.8716, 0.4607, 0.5156], ["Ga", 0.5308, 0.0708, 0.8575], ["Ga", 0.9316, 0.7467, 0.916], ["Ga", 0.8759, 0.2437, 0.7175], ["O", 0.8101, 0.9484, 0.8651], ["O", 0.6238, 0.1234, 0.9893], ["Ga", 0.4718, 0.3465, 0.4821], ["Nb", 0.4307, 0.0471, 0.7255], ["O", 0.211, 0.1658, 0.4567], ["Ga", 0.776, 0.9781, 0.8102], ["O", 0.1774, 0.7957, 0.5836], ["O", 0.1052, 0.0147, 0.6097], ["O", 0.2598, 0.4535, 0.9575], ["Ga", 0.4035, 0.8827, 0.9258], ["O", 0.0919, 0.6401, 0.5277], ["Ga", 0.727, 0.5537, 0.9082], ["Ga", 0.1406, 0.6872, 0.7744], ["O", 0.0804, 0.6167, 0.8226], ["Ga", 0.9798, 0.2495, 0.9011], ["O", 0.5866, 0.7096, 0.7322], ["Ga", 0.7968, 0.7016, 0.6431], ["O", 0.5243, 0.9845, 0.6837], ["Ga", 0.4844, 0.3234, 0.9085], ["Ga", 0.9086, 0.9993, 0.5113], ["O", 0.7927, 0.5009, 0.9561], ["O", 0.0442, 0.7991, 0.7436], ["O", 0.2006, 0.7649, 0.4624], ["O", 0.951, 0.0195, 0.8052], ["O", 0.5905, 0.0552, 0.5987], ["O", 0.6896, 0.3426, 0.805], ["O", 0.93, 0.8092, 0.6355], ["Ga", 0.3522, 0.8793, 0.8312], ["O", 0.7619, 0.7265, 0.9069], ["O", 0.9602, 0.7947, 0.9666], ["Ga", 0.9604, 0.9416, 0.7553], ["O", 0.0641, 0.534, 0.4456], ["O", 0.8278, 0.8491, 0.4216], ["O", 0.3683, 0.4352, 0.522], ["Ga", 0.9391, 0.3047, 0.5364], ["O", 0.249, 0.1765, 0.5526], ["Nb", 0.1658, 0.7125, 0.8673], ["Ga", 0.9837, 0.5009, 0.8533], ["O", 0.1027, 0.5651, 0.733], ["Ga", 0.4506, 0.7511, 0.7658], ["O", 0.3145, 0.9797, 0.9588], ["Nb", 0.4489, 0.5735, 0.5478], ["Ga", 0.2212, 0.4332, 0.9052], ["O", 0.0013, 0.4657, 0.6591], ["O", 0.3213, 0.2996, 0.8895], ["Ga", 0.0089, 0.1559, 0.6197], ["O", 0.2013, 0.8067, 0.8159], ["O", 0.4727, 0.295, 0.9615], ["O", 0.6402, 0.6667, 0.4177], ["Ga", 0.6479, 0.2017, 0.776], ["O", 0.2996, 0.8285, 0.8854], ["O", 0.0094, 0.9929, 0.7024], ["O", 0.7822, 0.5385, 0.6259], ["O", 0.6127, 0.5925, 0.5358], ["O", 0.2715, 0.0805, 0.7117], ["O", 0.2629, 0.5802, 0.8806], ["Ga", 0.1493, 0.3896, 0.6459], ["O", 0.8651, 0.071, 0.6008], ["O", 0.9596, 0.3925, 0.8064], ["O", 0.147, 0.2198, 0.6526], ["O", 0.086, 0.1205, 0.8788], ["O", 0.5784, 0.4811, 0.4646], ["O", 0.4773, 0.7745, 0.8195], ["Ga", 0.639, 0.1203, 0.4861], ["O", 0.1595, 0.737, 0.6662], ["O", 0.8048, 0.6103, 0.7847], ["O", 0.9819, 0.9857, 0.4617], ["O", 0.8527, 0.6795, 0.6991], ["Ga", 0.3858, 0.4908, 0.631], ["O", 0.6324, 0.0641, 0.812], ["O", 0.0963, 0.3756, 0.5209], ["O", 0.2477, 0.4171, 0.6009], ["Ga", 0.023, 0.5187, 0.4973], ["O", 0.1359, 0.1191, 0.9893], ["Nb", 0.7293, 0.1397, 0.5781], ["O", 0.3058, 0.6669, 0.7529], ["O", 0.7624, 0.9578, 0.9539], ["Ga", 0.7055, 0.8925, 0.9074], ["O", 0.6032, 0.4419, 0.894], ["Ga", 0.8093, 0.4462, 0.7833], ["Ga", 0.5345, 0.9344, 0.6309], ["Ga", 0.0271, 0.8221, 0.6848], ["Ga", 0.5411, 0.6801, 0.6775], ["O", 0.8178, 0.4847, 0.8658], ["Ga", 0.7547, 0.7179, 0.7474], ["Ga", 0.9553, 0.5356, 0.7083], ["O", 0.8901, 0.372, 0.4265], ["O", 0.9999, 0.1428, 0.5241], ["Ga", 0.2429, 0.1771, 0.857], ["O", 0.3518, 0.704, 0.5254], ["O", 0.0278, 0.6213, 0.8965], ["O", 0.7723, 0.2706, 0.5459], ["O", 0.7969, 0.8777, 0.7644], ["O", 0.8129, 0.6537, 0.4698], ["O", 0.9094, 0.2256, 0.6647], ["O", 0.5551, 0.0071, 0.4578], ["Ga", 0.9841, 0.9931, 0.8611], ["O", 0.7442, 0.038, 0.5252], ["O", 0.0353, 0.8474, 0.8834], ["Ga", 0.2481, 0.6272, 0.7008], ["O", 0.7844, 0.1491, 0.75], ["O", 0.6261, 0.6249, 0.9934], ["O", 0.0753, 0.3815, 0.8822], ["O", 0.2754, 0.4769, 0.6746], ["O", 0.1225, 0.6263, 0.9904], ["O", 0.5458, 0.9442, 0.8958], ["O", 0.3892, 0.6414, 0.6006], ["O", 0.3733, 0.341, 0.4384], ["Ga", 0.2371, 0.3472, 0.5503], ["Ga", 0.7162, 0.3299, 0.8632], ["O", 0.2177, 0.9601, 0.5256], ["O", 0.3814, 0.727, 0.6749], ["O", 0.3626, 0.0494, 0.847], ["O", 0.9774, 0.8693, 0.5389], ["O", 0.8379, 0.2204, 0.8756], ["O", 0.5035, 0.1852, 0.749], ["O", 0.538, 0.5151, 0.663], ["Nb", 0.1901, 0.7735, 0.5191], ["Ga", 0.0214, 0.8711, 0.5912], ["Ga", 0.1194, 0.1303, 0.6991], ["O", 0.4984, 0.4381, 0.5896], ["Ga", 0.8742, 0.373, 0.6321], ["O", 0.977, 0.2667, 0.9554], ["O", 0.8479, 0.4125, 0.7282], ["O", 0.3682, 0.925, 0.6126], ["Ga", 0.2907, 0.7702, 0.6255], ["O", 0.5326, 0.224, 0.5114], ["O", 0.3768, 0.8754, 0.4279], ["O", 0.6388, 0.7801, 0.6435]]}, "structure_after_r2scan": {"lattice_angstrom": [[10.88, 0.0, 0.0], [0.0, 10.88, 0.0], [0.0, 0.0, 33.008]], "sites_fractional": [["Si", 0.9387, 0.9566, 0.4131], ["Si", 0.2685, 0.2522, 0.4171], ["Si", 0.9927, 0.4707, 0.4061], ["Si", 0.2588, 0.7888, 0.4172], ["Si", 0.4841, 0.9774, 0.415], ["Si", 0.778, 0.2756, 0.4111], ["Si", 0.5503, 0.5453, 0.4117], ["Si", 0.7836, 0.7089, 0.4197], ["Si", 0.137, 0.3589, 0.3709], ["Si", 0.3796, 0.1213, 0.3722], ["Si", 0.112, 0.8786, 0.3744], ["Si", 0.3681, 0.6273, 0.3798], ["Si", 0.6303, 0.382, 0.3719], ["Si", 0.8714, 0.1225, 0.3719], ["Si", 0.6035, 0.8909, 0.3645], ["Si", 0.8866, 0.6128, 0.3668], ["Si", 0.0013, 0.2439, 0.33], ["Si", 0.2456, 0.0004, 0.3315], ["Si", 0.0035, 0.7509, 0.3294], ["Si", 0.2528, 0.5003, 0.3324], ["Si", 0.5019, 0.2521, 0.3313], ["Si", 0.7493, 0.0025, 0.329], ["Si", 0.4907, 0.743, 0.3308], ["Si", 0.7498, 0.4994, 0.3279], ["Si", 0.125, 0.125, 0.2884], ["Si", 0.375, 0.375, 0.2884], ["Si", 0.125, 0.625, 0.2884], ["Si", 0.375, 0.875, 0.2884], ["Si", 0.625, 0.125, 0.2884], ["Si", 0.875, 0.375, 0.2884], ["Si", 0.625, 0.625, 0.2884], ["Si", 0.875, 0.875, 0.2884], ["Si", 0.0, 0.0, 0.2472], ["Si", 0.25, 0.25, 0.2472], ["Si", 0.0, 0.5, 0.2472], ["Si", 0.25, 0.75, 0.2472], ["Si", 0.5, 0.0, 0.2472], ["Si", 0.75, 0.25, 0.2472], ["Si", 0.5, 0.5, 0.2472], ["Si", 0.75, 0.75, 0.2472], ["Si", 0.125, 0.375, 0.206], ["Si", 0.375, 0.125, 0.206], ["Si", 0.125, 0.875, 0.206], ["Si", 0.375, 0.625, 0.206], ["Si", 0.625, 0.375, 0.206], ["Si", 0.875, 0.125, 0.206], ["Si", 0.625, 0.875, 0.206], ["Si", 0.875, 0.625, 0.206], ["Si", 0.0, 0.25, 0.1648], ["Si", 0.25, 0.0, 0.1648], ["Si", 0.0, 0.75, 0.1648], ["Si", 0.25, 0.5, 0.1648], ["Si", 0.5, 0.25, 0.1648], ["Si", 0.75, 0.0, 0.1648], ["Si", 0.5, 0.75, 0.1648], ["Si", 0.75, 0.5, 0.1648], ["Si", 0.125, 0.125, 0.1236], ["Si", 0.375, 0.375, 0.1236], ["Si", 0.125, 0.625, 0.1236], ["Si", 0.375, 0.875, 0.1236], ["Si", 0.625, 0.125, 0.1236], ["Si", 0.875, 0.375, 0.1236], ["Si", 0.625, 0.625, 0.1236], ["Si", 0.875, 0.875, 0.1236], ["Si", 0.9988, 0.999, 0.0814], ["Si", 0.2499, 0.2539, 0.0825], ["Si", 0.9988, 0.4985, 0.0824], ["Si", 0.252, 0.7509, 0.0818], ["Si", 0.4977, 0.9999, 0.0829], ["Si", 0.7545, 0.2477, 0.0812], ["Si", 0.4984, 0.4997, 0.081], ["Si", 0.7512, 0.7513, 0.0829], ["Si", 0.1239, 0.376, 0.0401], ["Si", 0.3775, 0.1302, 0.0424], ["Si", 0.1281, 0.8761, 0.0408], ["Si", 0.3728, 0.6264, 0.0382], ["Si", 0.6285, 0.3743, 0.0409], ["Si", 0.8757, 0.1207, 0.0372], ["Si", 0.623, 0.8746, 0.0424], ["Si", 0.8776, 0.6285, 0.042], ["Si", 0.0279, 0.2261, 0.9989], ["Si", 0.2373, 0.0236, 0.0023], ["Si", 0.019, 0.7348, 0.0008], ["Si", 0.2222, 0.5244, 0.9988], ["Si", 0.523, 0.2298, 0.0009], ["Si", 0.7215, 0.0137, 0.999], ["Si", 0.5256, 0.7312, 0.9995], ["Si", 0.7334, 0.5231, 0.0027], ["O", 0.5934, 0.218, 0.8796], ["Ga", 0.6183, 0.4715, 0.6178], ["Ga", 0.0894, 0.3322, 0.7847], ["Ga", 0.7086, 0.5569, 0.4945], ["O", 0.2234, 0.2708, 0.8045], ["O", 0.6957, 0.3199, 0.6161], ["O", 0.5044, 0.7887, 0.9527], ["Ga", 0.2418, 0.0488, 0.5762], ["Ga", 0.1476, 0.1373, 0.5021], ["O", 0.0528, 0.2738, 0.7345], ["O", 0.9639, 0.3302, 0.5905], ["O", 0.4078, 0.9524, 0.7452], ["O", 0.733, 0.2187, 0.4529], ["O", 0.8504, 0.479, 0.5129], ["Ga", 0.5367, 0.0756, 0.8587], ["Ga", 0.8991, 0.7953, 0.9113], ["Ga", 0.8879, 0.2632, 0.716], ["O", 0.7875, 0.9127, 0.8766], ["O", 0.6213, 0.122, 0.9879], ["Ga", 0.4568, 0.3648, 0.4809], ["Nb", 0.4477, 0.0926, 0.7188], ["O", 0.1963, 0.178, 0.4522], ["Ga", 0.7668, 0.9288, 0.8219], ["O", 0.1594, 0.8155, 0.5816], ["O", 0.092, 0.0455, 0.6059], ["O", 0.2741, 0.4698, 0.9564], ["Ga", 0.3915, 0.8896, 0.9271], ["O", 0.0584, 0.6699, 0.5229], ["Ga", 0.7351, 0.5434, 0.9125], ["Ga", 0.1179, 0.7337, 0.772], ["O", 0.0687, 0.6541, 0.8197], ["Ga", 0.0068, 0.2735, 0.903], ["O", 0.5649, 0.727, 0.7308], ["Ga", 0.7834, 0.7279, 0.6426], ["O", 0.5243, 0.044, 0.6722], ["Ga", 0.4942, 0.33, 0.909], ["Ga", 0.894, 0.0204, 0.5092], ["O", 0.7902, 0.4791, 0.9597], ["O", 0.017, 0.8468, 0.7424], ["O", 0.1877, 0.7846, 0.4616], ["O", 0.9213, 0.0121, 0.8125], ["O", 0.5744, 0.0724, 0.5878], ["O", 0.7237, 0.3214, 0.8079], ["O", 0.9181, 0.8423, 0.6378], ["Ga", 0.3367, 0.9105, 0.8335], ["O", 0.7416, 0.7129, 0.9114], ["O", 0.9623, 0.8007, 0.9618], ["Ga", 0.9198, 0.9864, 0.7557], ["O", 0.0529, 0.5456, 0.4434], ["O", 0.8215, 0.8546, 0.414], ["O", 0.351, 0.4591, 0.518], ["Ga", 0.9229, 0.3238, 0.5338], ["O", 0.2355, 0.2058, 0.548], ["Nb", 0.1388, 0.7542, 0.8666], ["Ga", 0.9841, 0.5256, 0.8534], ["O", 0.0819, 0.6089, 0.73], ["Ga", 0.4317, 0.7897, 0.761], ["O", 0.305, 0.9766, 0.9618], ["Nb", 0.4273, 0.6013, 0.5448], ["Ga", 0.2338, 0.466, 0.904], ["O", 0.9846, 0.4922, 0.6569], ["O", 0.3363, 0.3354, 0.8845], ["Ga", 0.9913, 0.1812, 0.6209], ["O", 0.1852, 0.8461, 0.8156], ["O", 0.4652, 0.2843, 0.9597], ["O", 0.6366, 0.6724, 0.4119], ["Ga", 0.6873, 0.1771, 0.7798], ["O", 0.286, 0.8576, 0.8851], ["O", 0.0226, 0.0425, 0.7004], ["O", 0.7662, 0.5572, 0.6217], ["O", 0.5891, 0.6239, 0.5296], ["O", 0.2992, 0.1688, 0.7094], ["O", 0.2355, 0.6221, 0.8829], ["Ga", 0.1338, 0.4209, 0.6439], ["O", 0.8499, 0.0941, 0.5995], ["O", 0.9687, 0.4261, 0.805], ["O", 0.1312, 0.2517, 0.6498], ["O", 0.109, 0.1521, 0.8777], ["O", 0.5699, 0.4935, 0.461], ["O", 0.4637, 0.8243, 0.8136], ["Ga", 0.63, 0.1343, 0.4857], ["O", 0.1506, 0.7825, 0.665], ["O", 0.7668, 0.6129, 0.7876], ["O", 0.9672, 0.9873, 0.46], ["O", 0.8165, 0.6827, 0.699], ["Ga", 0.3691, 0.5223, 0.6286], ["O", 0.6491, 0.0548, 0.8172], ["O", 0.0774, 0.4021, 0.5187], ["O", 0.231, 0.445, 0.5981], ["Ga", 0.9996, 0.5412, 0.4944], ["O", 0.1326, 0.1228, 0.988], ["Nb", 0.7141, 0.1676, 0.578], ["O", 0.2819, 0.7127, 0.7504], ["O", 0.7495, 0.945, 0.9562], ["Ga", 0.6599, 0.8654, 0.9177], ["O", 0.6114, 0.4416, 0.8934], ["Ga", 0.807, 0.4547, 0.7845], ["Ga", 0.5241, 0.9575, 0.6243], ["Ga", 0.0247, 0.8747, 0.685], ["Ga", 0.5289, 0.7039, 0.6754], ["O", 0.8316, 0.4642, 0.8721], ["Ga", 0.7314, 0.7224, 0.7482], ["Ga", 0.9374, 0.5587, 0.7067], ["O", 0.8843, 0.3781, 0.4234], ["O", 0.9859, 0.1661, 0.5174], ["Ga", 0.2559, 0.2099, 0.8542], ["O", 0.3234, 0.7236, 0.5237], ["O", 0.9913, 0.6635, 0.8886], ["O", 0.7575, 0.2793, 0.5385], ["O", 0.7739, 0.8771, 0.7684], ["O", 0.8035, 0.667, 0.4664], ["O", 0.8856, 0.2555, 0.6618], ["O", 0.5502, 0.0203, 0.4552], ["Ga", 0.9683, 0.049, 0.8651], ["O", 0.7325, 0.0506, 0.5229], ["O", 0.0255, 0.8946, 0.885], ["Ga", 0.2294, 0.6637, 0.6987], ["O", 0.8223, 0.1373, 0.7472], ["O", 0.6248, 0.6221, 0.9892], ["O", 0.0847, 0.4128, 0.8824], ["O", 0.2548, 0.5138, 0.6713], ["O", 0.12, 0.6296, 0.9867], ["O", 0.5261, 0.95, 0.8962], ["O", 0.3708, 0.6692, 0.5974], ["O", 0.3653, 0.3523, 0.4354], ["Ga", 0.2196, 0.3754, 0.5477], ["Ga", 0.7343, 0.3164, 0.8658], ["O", 0.2044, 0.986, 0.5232], ["O", 0.3691, 0.7491, 0.6714], ["O", 0.3693, 0.0796, 0.8441], ["O", 0.9715, 0.8965, 0.5381], ["O", 0.873, 0.1982, 0.8771], ["O", 0.5527, 0.1941, 0.7483], ["O", 0.5205, 0.538, 0.6595], ["Nb", 0.1599, 0.8017, 0.5185], ["Ga", 0.0058, 0.8983, 0.5921], ["Ga", 0.1382, 0.1688, 0.6988], ["O", 0.4804, 0.4677, 0.5857], ["Ga", 0.8564, 0.4015, 0.6291], ["O", 0.9843, 0.2838, 0.9562], ["O", 0.8426, 0.4247, 0.7295], ["O", 0.3529, 0.9535, 0.6085], ["Ga", 0.2775, 0.8012, 0.6234], ["O", 0.5187, 0.2397, 0.508], ["O", 0.375, 0.8801, 0.4262], ["O", 0.6179, 0.8071, 0.6396]]}, "definitions": "The barrier for holes is the channel's valence edge less the insulator's, and that for electrons is the insulator's conduction edge less the channel's. By our own rule, the glass's valence edge passes over one filled level for every 20 anions, which in oxides usually puts it 0.2 to 0.7 eV under the highest, and with nitrogen can put it further. Its conduction edge passes over up to as many empty levels that are spread over fewer than ten atoms.", "notes_on_the_results": {"why_null": "Most of this design's stacks have no gap, so charge can cross their interfaces and pin the line-up. The mean barriers are left null, as are those of each stack with no gap."}, "run_times": ["r²SCAN and HSE06 on the channel's crystal in our DFT code (8 atoms): 26 s on 16 vCPUs (Intel Xeon).", "melt, quench and vibrations of the glass with PET-MAD, 6 runs (120 atoms): 2,551 to 3,313 s each on 4 vCPUs (AMD EPYC).", "r²SCAN relaxation of the glass in our DFT code, 6 runs (120 atoms): 232 to 789 s each on 16 vCPUs (AMD EPYC, Intel Xeon).", "levels of the glass in our DFT code, once with HSE06 and twice with dielectric-dependent PBE0, 6 runs (120 atoms): 422 to 808 s each on 16 vCPUs (AMD EPYC, Intel Xeon).", "melt and quench of the insulator on the channel with PET-MAD, 10 runs (234 atoms): 780 to 1,515 s each on 16 vCPUs (AMD EPYC, Intel Xeon).", "r²SCAN relaxation of the stack in our DFT code, 10 runs (234 atoms): 126 to 270 s each on 16 vCPUs (AMD EPYC, Intel Xeon)."]}